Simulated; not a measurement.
{"formula": "La2MoO6", "space_group": "I-42m", "property": "large polarons", "method": {"name": "r²SCAN, by Fröhlich's model and Feynman's solution of it, from the band masses, the Born charges and the vibrations at Γ", "program": "dft", "known_error": "In our tests on six simple semiconductors and halides, the electrons' coupling lay within 20% of the value that follows from measurements in five (listed by Devreese, arXiv:cond-mat/0004497) and was half of it in CuCl (whose measured phonon we took from memory), and holes, edges of d or f bands and compounds of Pb, Bi or Po weren't tested."}, "notes": ["Masses are in electron masses, at the polar phonons' energy from each band edge, and α is the Fröhlich coupling. The model leaves out short-range forces, which can trap a carrier whatever its α.", "Here k is in the reciprocal vectors of the cell that is given.", "The remaining notes are on the crystal's structure and ground state.", "A real form can lie above another if it is made at high pressure or temperature. DFT can also misrank two forms, as r²SCAN puts rutile above anatase, and hcp Co above bcc.", "In a wide-gap oxide of Ti, V, Nb, Ta, Mo or W, the gap in r²SCAN is typically 0 to 15% below the measured edge of absorption, by our tests."], "caution": "Some of these results are doubtful; see the notes after them.", "values": {"electron_frohlich_coupling": null, "electron_polaron_binding_meV": null, "electron_polaron_mass_m_e": null, "hole_frohlich_coupling": 5.67, "hole_polaron_binding_meV": null, "hole_polaron_mass_m_e": null, "mean_longitudinal_polar_phonon_meV": 51}, "structure": {"cell": {"a": 4.288, "c": 16.214}, "sites": [["La", "4e", 0, 0, 0.3202], ["Mo", "2a", 0, 0, 0], ["O", "4d", 0, 0.5, 0.25], ["O", "8i", 0.231, 0.231, 0.0662]], "relaxed_in": "r²SCAN", "starting_structure": "a calculated one from the Materials Project"}, "ground_state": {"method": "r²SCAN", "program": "dft", "energy_above_hull_meV_per_atom": 84, "magnetic_order": "none"}, "notes_on_the_results": {"notes": ["ε∞ is 3.87 and ε₀ is 14.9, and 1/ε∞ − 1/ε₀, as a mean over directions, is 0.190. The longitudinal polar modes that screen most lie between 21 and 116 meV. One mean stands for them only roughly.", "Electrons, at the zone-boundary point k = (0, 0, 1): the conductivity mass is 2.5, and α uses ⟨√m⟩² = 2.7. Summed over the polar modes, α is 5.53, and with a mean phonon of 51 meV the length √(ħ/2mω) is 5.3 Å. The polaron is bound by 309 meV, and its mass is 16. By direction and band, the masses run from about 1.4 to 4.4 or more, so one mass stands for them only roughly. The polaron's binding and mass are unsure, since so strongly coupled a carrier may well trap itself and hop, which a large polaron's model doesn't describe. None of these numbers for the electrons counts as a value, since in r²SCAN another valley, or a flat stretch of the band, lies within 0.05 eV of their edge, and the model leaves that out.", "Holes, at a point near k = (0.27, 0.27, 0): the conductivity mass is 2.3, and α uses ⟨√m⟩² = 3.0. Summed over the polar modes, α is 5.67, and with a mean phonon of 52 meV the length √(ħ/2mω) is 5.0 Å. The polaron is bound by 324 meV, and its mass is 47. With the band's anisotropy, the coupling is taken to add to the polaron's mass as α = 7.45 would in a round band. By direction and band, the masses run from about 1.2 to 16 or more, so one mass stands for them only roughly. The polaron's binding and mass count as no value, since so strongly coupled a carrier may well trap itself and hop, which a large polaron's model doesn't describe.", "In this method a strain lowers the structure's energy, so it is mechanically unstable, and these values are for it undistorted.", "The remaining notes are on the crystal's structure and ground state.", "The crystal lies 84 meV per atom above another structure of this formula, one from the Materials Project in space group I4_1/acd."]}, "run_times": {"this_property": ["r²SCAN DFPT Γ-point phonons, permittivity and Born charges with their ground state (9 atoms, 64 k-points): 81 s on 16 vCPUs (AMD EPYC).", "r²SCAN single point with band energies, 6 runs (9 atoms, 64 k-points): from 6 s (bands at 18 k-points) to 14 s (bands at 92 k-points) on 4 vCPUs (AMD EPYC), summing to 51 s.", "Together these used 25 vCPU-minutes."]}}